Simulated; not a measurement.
{"subject": "A substitution in water: the Si–O bond of C=C(C)C(=O)OC[Si:1](C)(C)[O:2]C, attacked in water by H₃O⁺ (hydrolysis), with 3 further water molecules", "context": "The etchant is met in acid baths. Clusters and etchants are crossed systematically, so this needn't be a workable etch, and one step's rate isn't a film's etch rate.", "cluster_smiles": "C=C(C)C(=O)OC[Si:1](C)(C)[O:2]C", "etchant_smiles": "[OH3+:3]", "numbered_atoms": "1 is the centre, 2 leaves it, and 3 or an atom like it attacks. Protons on N, O, S and halogens are free to move, so the names are of the starting forms.", "total_charge": 1, "method": {"search": "A learned potential (OrbMol-v2), with a correction for the solvent that we fitted to DFT, searched at random for the complexes, intermediates and saddles, with protons passing directly or by way of the other molecules. It kept only paths on which the named etchant breaks the named bond, though a water may bind the centre too, and which leave the cluster's other bonds whole. So an attack by another of the molecules, on another bond or on a capping group may be faster. Most of that search ran on a quicker network that we taught to copy the potential, which then refined the lowest. All structures are closed shells, so no path by way of radicals, or of the solid's own electrons and holes, was searched.", "structures_and_vibrations": "B3LYP-D4 in PySCF, in a C-PCM continuum of water with SMD's radii (but at least 2 Å for metals), then converged the lowest candidates, followed each saddle downhill to both its ends by relaxations in short steps, and gave the vibrations, by differences of its forces. Its basis is def2-SVP on H to F, and def2-TZVP on heavier atoms without the main groups' f functions, with diffuse functions on N, chalcogens and halogens. Every structure, vibration and energy here is from DFT or beyond. ", "energies": "Final energies are single points by PySCF, in the def2-TZVPD basis with density fitting, in SMD's continuum of water at 25 °C, with SMD18's radii for Br and I and at least 2 Å for each metal. Elements past Kr have def2's scalar-relativistic core potentials, and there is no other relativity, no spin–orbit coupling and no counterpoise correction. The second continuum is C-PCM, with 1.2 times the van der Waals radii (1.32 Å for H, and at least 2.4 Å for metals) and no surface tensions. The values in a vacuum are on the same structures. There most ions with two or more negative charges don't bind their last electrons, which only the basis holds in. CCSD(T) is a composite estimate of its basis limit in a vacuum, with ωB97M-V's solvation energy added: Hartree–Fock in quadruple zeta, MP2's correlation extrapolated from triple and quadruple zeta (both by PySCF), and Psi4's DLPNO-CCSD(T) less its local MP2 in triple zeta, with its normal cut-offs, but for a tight one on pairs and looser ones on triples. The bases are jun-cc-pV(n+d)Z for H, B to F and Al to Cl, cc-pwCVnZ for the d block, and aug-cc-pwCVnZ less its highest diffuse shell for the heavier p block, with core potentials from Cu on. The d block's outer cores and the heavier p block's d shells are correlated, and other cores are frozen. On 14 small reactions of ours, the local approximation was 0.014 eV (0.6% of their mean size) from canonical CCSD(T) on average, and at most 0.04 eV (3%), and bound every complex a little too weakly.", "charges_and_bond_orders": "Charges, Wiberg's bond orders (both in intrinsic atomic orbitals) and frontier levels are ωB97M-V's in SMD. Atoms are numbered by their lines in that point's own structure, and angles are in degrees.", "free_energies": "A free energy adds to each method's energy the zero-point and thermal terms of a rigid rotor and harmonic oscillator, with Grimme's free-rotor entropy for soft modes, at 1 mol/L. Each state is the lowest arrangement that was found for it, with no symmetry number or entropy of conformers, so values are for one bond. Changes of conformer and of hydrogen bonds, the moves of protons away from an intermediate's centre or within the reactants' and products' complexes, and a metal's uptake of water are all taken to be fast.", "barriers_and_rates": "The barrier is the largest rise in free energy along the path, from the separate reactants, their complex, or any intermediate that is reached before that rise's top. B3LYP-D4, with estimated thermal terms, judges which minima off the path are so reached. But where such a minimum seemed deep enough to raise the barrier, and its way in lay within about 30 kJ/mol of that top, ωB97M-V at 25 °C settles it for all methods. Every method's barrier is along the path that is lowest by ωB97M-V, which needn't be its own lowest. Rates are Eyring's, with no tunnelling or recrossing. The continuum is that of pure water at 25 °C at every temperature, which is a rough stand-in for a hot or concentrated bath, and its own entropy is counted in the energy. Bringing molecules together costs a gas's entropy here, so a barrier from the separate reactants probably grows too fast with temperature, by roughly 15 kJ/mol in 100 K, and these rates give no reliable activation energy."}, "known_errors": "These calculations missed their check against measurements, in every method. On 31 measured rates of molecules in water, ωB97M-V's barriers are 13 kJ/mol (17%) off on average, which is over a hundredfold in rate. It orders 49 of 53 clearly different pairs of molecules' rates rightly, but its differences are about as far off as the measured ones are large. Against 19 etch rates of Si, Ge and their compounds, each taken as one site's barrier, it's 27 kJ/mol (30%) off, and orders only 16 of 21 clear pairs rightly, so it doesn't predict selectivities. Its 22 activation energies are 30 kJ/mol (51%) too low on average. No molecule tested an oxidation, fluoride's attack on Si, or any bond of Si or Ge but Si–O, and nothing tested HfO₂, ZrO₂, a low-k film or any III–V compound but AlN. For Si–O bonds, ωB97M-V's barriers are 13 kJ/mol (19%) too high on average for four methylsiloxanes with H₃O⁺ and OH⁻, but 30 (30%) too low against six etch rates of silica. Water's own path also runs in such a bath, so a barrier above water's doesn't mean that this etchant slows the step. In our own tests, three new searches in place of the one, with an earlier and less thorough way of following them up, moved 102 barriers by 4 kJ/mol (6%) on average, 13 of them by over 10, and by at most 26. Converging and vibrating the structures again in a triple-zeta basis on every atom moved 21 smaller cases' barriers by 1.2 kJ/mol (1.4%) on average, and by at most 4. The forces leave out the grid's response. Adding it, on a finer grid, moved 34 structures' free energies by 0.3 kJ/mol on average (0.4% of a typical barrier), and by at most 3.", "separate_reactants": {"about": "The zero of every level is the cluster alone at 1 mol/L, and the etchant together with its waters at 1 mol/L, each in the continuum.", "cluster": {"centre": "Si8", "centre's_charge": 1.57, "centre's_neighbours": [{"atoms": "Si8–O11", "group": "O(C), which leaves", "length_ang": 1.667, "bond_order": 0.74, "charge": -0.75, "hydrogen_bonds_accepted": 0}, {"atoms": "Si8–C7", "group": "CH₂(O)", "length_ang": 1.898, "bond_order": 0.77, "charge": -0.47, "angle_from_the_leaving_atom": 109}, {"atoms": "Si8–C9", "group": "CH₃", "length_ang": 1.861, "bond_order": 0.83, "charge": -0.92, "angle_from_the_leaving_atom": 111}, {"atoms": "Si8–C10", "group": "CH₃", "length_ang": 1.856, "bond_order": 0.86, "charge": -0.9, "angle_from_the_leaving_atom": 106}], "highest_filled_eV": -9.614, "lowest_empty_eV": 0.782}, "etchant_with_its_waters": {"molecules": "H₃O⁺ + 3 H₂O", "highest_filled_eV": -12.24, "imaginary_modes_counted_as_real_per_cm": ["30i"]}}, "mechanism": "associative: the centre takes a new group, and the bond breaks afterwards", "lowest_path_found": [{"point": "the reactants' complex", "molecules": "SiC₈H₁₆O₃ + H₃O⁺ + 3 H₂O", "free_energy_at_25_C_kJ_per_mol": {"ωB97M-V": 21.1, "PBE0-D3(BJ)": 13.9, "r²SCAN-D4": 14.3, "LC-ωPBE-D3(BJ)": 21.3, "ωB97M-V in C-PCM": 22.0}, "energy_without_thermal_terms_by_ωB97M-V_kJ_per_mol": -50.9, "centre": "Si8", "centre's_charge": 1.56, "centre's_neighbours": [{"atoms": "Si8–O11", "group": "O(C), which leaves", "length_ang": 1.685, "bond_order": 0.69, "charge": -0.7, "hydrogen_bonds_accepted": 1}, {"atoms": "Si8–C7", "group": "CH₂(O)", "length_ang": 1.897, "bond_order": 0.77, "charge": -0.47, "angle_from_the_leaving_atom": 108}, {"atoms": "Si8–C9", "group": "CH₃", "length_ang": 1.853, "bond_order": 0.87, "charge": -0.9, "angle_from_the_leaving_atom": 106}, {"atoms": "Si8–C10", "group": "CH₃", "length_ang": 1.855, "bond_order": 0.86, "charge": -0.91, "angle_from_the_leaving_atom": 109}]}, {"point": "saddle 1", "what": "Between the two ends of its descents, Si8–O14 forms and H35 moves from O13 to O11.", "unstable_mode_per_cm": "68i", "that_mode_mostly_changes": ["Si8–O14"], "free_energy_at_25_C_kJ_per_mol": {"ωB97M-V": 52.6, "PBE0-D3(BJ)": 60.7, "r²SCAN-D4": 56.8, "LC-ωPBE-D3(BJ)": 59.8, "ωB97M-V in C-PCM": 59.2}, "energy_without_thermal_terms_by_ωB97M-V_kJ_per_mol": -27.3, "centre": "Si8", "centre's_charge": 1.49, "centre's_neighbours": [{"atoms": "Si8–O11", "group": "OH(C), which leaves", "length_ang": 1.828, "bond_order": 0.49, "charge": -0.57, "hydrogen_bonds_accepted": 0}, {"atoms": "Si8–C7", "group": "CH₂(O)", "length_ang": 1.913, "bond_order": 0.81, "charge": -0.44, "angle_from_the_leaving_atom": 96}, {"atoms": "Si8–C9", "group": "CH₃", "length_ang": 1.861, "bond_order": 0.88, "charge": -0.88, "angle_from_the_leaving_atom": 96}, {"atoms": "Si8–C10", "group": "CH₃", "length_ang": 1.858, "bond_order": 0.88, "charge": -0.89, "angle_from_the_leaving_atom": 98}, {"atoms": "Si8–O14", "group": "OH₂", "length_ang": 2.381, "bond_order": 0.18, "charge": -0.75, "hydrogen_bonds_accepted": 0, "angle_from_the_leaving_atom": 176}], "other_changing_bonds": [{"atoms": "O11–H35", "length_ang": 1.059, "bond_order": 0.58}, {"atoms": "O13–H35", "length_ang": 1.435, "bond_order": 0.24}]}, {"point": "intermediate 1", "what": "an adduct", "molecules": "SiC₈H₁₉O₄⁺ + 3 H₂O", "free_energy_at_25_C_kJ_per_mol": {"ωB97M-V": 50.5, "PBE0-D3(BJ)": 59.4, "r²SCAN-D4": 55.9, "LC-ωPBE-D3(BJ)": 57.8, "ωB97M-V in C-PCM": 55.8}, "energy_without_thermal_terms_by_ωB97M-V_kJ_per_mol": -33.9, "centre": "Si8", "centre's_charge": 1.48, "centre's_neighbours": [{"atoms": "Si8–O11", "group": "OH(C), which leaves", "length_ang": 1.894, "bond_order": 0.42, "charge": -0.56, "hydrogen_bonds_accepted": 0}, {"atoms": "Si8–C7", "group": "CH₂(O)", "length_ang": 1.916, "bond_order": 0.81, "charge": -0.44, "angle_from_the_leaving_atom": 93}, {"atoms": "Si8–C9", "group": "CH₃", "length_ang": 1.865, "bond_order": 0.88, "charge": -0.88, "angle_from_the_leaving_atom": 93}, {"atoms": "Si8–C10", "group": "CH₃", "length_ang": 1.864, "bond_order": 0.88, "charge": -0.88, "angle_from_the_leaving_atom": 96}, {"atoms": "Si8–O14", "group": "OH₂", "length_ang": 2.126, "bond_order": 0.28, "charge": -0.71, "hydrogen_bonds_accepted": 0, "angle_from_the_leaving_atom": 175}]}, {"point": "saddle 2", "what": "Between the two ends of its descents, Si8–O11 breaks and H38 moves from O15 to O16.", "unstable_mode_per_cm": "248i", "that_mode_mostly_changes": ["O16–H38", "O15–H38"], "free_energy_at_25_C_kJ_per_mol": {"ωB97M-V": 55.6, "PBE0-D3(BJ)": 58.7, "r²SCAN-D4": 54.9, "LC-ωPBE-D3(BJ)": 60.6, "ωB97M-V in C-PCM": 63.6}, "energy_without_thermal_terms_by_ωB97M-V_kJ_per_mol": -18.0, "centre": "Si8", "centre's_charge": 1.51, "centre's_neighbours": [{"atoms": "Si8–O11", "group": "OH(C), which leaves", "length_ang": 2.52, "bond_order": 0.13, "charge": -0.61, "hydrogen_bonds_accepted": 0}, {"atoms": "Si8–C7", "group": "CH₂(O)", "length_ang": 1.911, "bond_order": 0.8, "charge": -0.44, "angle_from_the_leaving_atom": 78}, {"atoms": "Si8–C9", "group": "CH₃", "length_ang": 1.86, "bond_order": 0.88, "charge": -0.88, "angle_from_the_leaving_atom": 82}, {"atoms": "Si8–C10", "group": "CH₃", "length_ang": 1.857, "bond_order": 0.88, "charge": -0.88, "angle_from_the_leaving_atom": 86}, {"atoms": "Si8–O15", "group": "OH₂", "length_ang": 1.792, "bond_order": 0.54, "charge": -0.73, "hydrogen_bonds_accepted": 0, "angle_from_the_leaving_atom": 174}], "other_changing_bonds": [{"atoms": "O15–H38", "length_ang": 1.142, "bond_order": 0.48}, {"atoms": "O16–H38", "length_ang": 1.284, "bond_order": 0.35}]}, {"point": "the products' complex", "molecules": "SiC₇H₁₄O₃ + CH₅O⁺ + 3 H₂O", "free_energy_at_25_C_kJ_per_mol": {"ωB97M-V": 19.6, "PBE0-D3(BJ)": 11.9, "r²SCAN-D4": 11.1, "LC-ωPBE-D3(BJ)": 19.7, "ωB97M-V in C-PCM": 15.5}, "energy_without_thermal_terms_by_ωB97M-V_kJ_per_mol": -52.7, "centre": "Si8", "centre's_charge": 1.58, "centre's_neighbours": [{"atoms": "Si8–O11", "group": "OH₂(C), which leaves", "length_ang": 3.699, "bond_order": 0, "charge": -0.47, "hydrogen_bonds_accepted": 0}, {"atoms": "Si8–C7", "group": "CH₂(O)", "length_ang": 1.899, "bond_order": 0.77, "charge": -0.47}, {"atoms": "Si8–C9", "group": "CH₃", "length_ang": 1.856, "bond_order": 0.85, "charge": -0.91}, {"atoms": "Si8–C10", "group": "CH₃", "length_ang": 1.855, "bond_order": 0.86, "charge": -0.91}, {"atoms": "Si8–O15", "group": "OH", "length_ang": 1.678, "bond_order": 0.71, "charge": -0.85, "hydrogen_bonds_accepted": 1}]}], "barrier": {"at_25_C_kJ_per_mol": {"ωB97M-V": 55.6, "PBE0-D3(BJ)": 60.7, "r²SCAN-D4": 56.8, "LC-ωPBE-D3(BJ)": 60.6, "ωB97M-V in C-PCM": 63.6}, "range_over_the_methods_kJ_per_mol": 8.0, "that_range_as_percent_of_ωB97M-V's_barrier": 14, "by_ωB97M-V_it_runs": "from the separate reactants to saddle 2", "its_parts_by_ωB97M-V_kJ_per_mol": {"energy_in_a_vacuum": -67.8, "the_continuum": 49.8, "zero_point_energy": 11.0, "thermal_enthalpy": -5.3, "minus_T_times_entropy": 67.9}, "the_same_rise_by_the_structures'_B3LYP-D4_kJ_per_mol": 67.4}, "rates": [{"celsius": 25, "barrier_by_ωB97M-V_kJ_per_mol": 55.6, "log10_of_the_rate_per_second_with_1_mol_per_L_of_etchant": {"ωB97M-V": 3.0, "PBE0-D3(BJ)": 2.2, "r²SCAN-D4": 2.8, "LC-ωPBE-D3(BJ)": 2.2, "ωB97M-V in C-PCM": 1.7}, "log10_of_the_dilute_rate_constant_from_the_separate_reactants_by_ωB97M-V_L_per_mol_s": 3.0}, {"celsius": 80, "barrier_by_ωB97M-V_kJ_per_mol": 67.5, "log10_of_the_rate_per_second_with_1_mol_per_L_of_etchant": {"ωB97M-V": 2.9, "PBE0-D3(BJ)": 2.1, "r²SCAN-D4": 2.7, "LC-ωPBE-D3(BJ)": 2.1, "ωB97M-V in C-PCM": 1.7}}, {"celsius": 160, "barrier_by_ωB97M-V_kJ_per_mol": 84.6, "log10_of_the_rate_per_second_with_1_mol_per_L_of_etchant": {"ωB97M-V": 2.8, "PBE0-D3(BJ)": 2.1, "r²SCAN-D4": 2.6, "LC-ωPBE-D3(BJ)": 2.2, "ωB97M-V in C-PCM": 1.8}}], "net_reaction": {"about": "That bond's reaction with the neutral reagent, between separate molecules in the continuum with no explicit water, each at 1 mol/L but for water, which is pure. Against eight measured equilibria, ωB97M-V's net reactions are 28 kJ/mol (109%) too favourable for the four in which HF replaces a borate's OH, and 6 (47%) off on average for the rest.", "smiles": "C=C(C)C(=O)OC[Si](C)(C)OC + O >> C=C(C)C(=O)OC[Si](C)(C)O + CO", "free_energy_at_25_C_kJ_per_mol": {"ωB97M-V": -11.1, "PBE0-D3(BJ)": -10.8, "r²SCAN-D4": -11.6, "LC-ωPBE-D3(BJ)": -10.3, "CCSD(T)": -9.4, "ωB97M-V in C-PCM": -12.8}, "energy_without_thermal_terms_by_ωB97M-V_kJ_per_mol": -2.1}, "starts_in_the_search": 9472, "series": ["C=C(C)C(=O)OC[Si:1](C)(C)[O:2]C with each etchant"], "structures_ang": {"the separate cluster": ["C -2.477 1.281 2.018", "C -2.303 -0.032 1.788", "C -2.760 -1.109 2.733", "C -1.607 -0.509 0.555", "O -1.348 -1.688 0.354", "O -1.301 0.460 -0.305", "C -0.501 0.158 -1.480", "Si 1.333 0.512 -1.142", "C 2.275 0.177 -2.710", "C 1.517 2.249 -0.513", "O 1.848 -0.477 0.097", "C 2.083 -1.876 -0.036", "H -2.124 2.040 1.318", "H -2.977 1.623 2.928", "H -3.459 -1.801 2.236", "H -1.907 -1.714 3.082", "H -3.260 -0.670 3.607", "H -0.875 0.830 -2.266", "H -0.684 -0.878 -1.801", "H 2.138 -0.863 -3.049", "H 1.928 0.846 -3.515", "H 3.354 0.351 -2.563", "H 0.952 2.392 0.422", "H 1.134 2.966 -1.258", "H 2.575 2.487 -0.319", "H 2.969 -2.069 -0.665", "H 2.261 -2.296 0.964", "H 1.216 -2.391 -0.482"], "the reactants' complex": ["C -1.633 -2.998 -1.837", "C -0.689 -2.821 -0.898", "C -0.430 -3.793 0.221", "C 0.162 -1.599 -0.979", "O -0.076 -0.628 -1.700", "O 1.212 -1.665 -0.178", "C 2.133 -0.547 -0.059", "Si 1.713 0.536 1.440", "C 2.801 2.035 1.388", "C 1.830 -0.472 2.993", "O 0.133 1.092 1.261", "C -1.054 0.441 1.740", "O 0.783 1.917 -2.397", "O -2.857 2.730 -0.850", "O -2.683 0.354 -2.090", "O -0.378 2.999 -0.384", "H -1.779 -2.279 -2.646", "H -2.275 -3.883 -1.820", "H -1.154 -4.618 0.186", "H -0.508 -3.295 1.201", "H 0.585 -4.214 0.156", "H 2.157 0.022 -0.998", "H 3.122 -1.007 0.085", "H 2.612 2.687 2.256", "H 3.863 1.738 1.404", "H 2.623 2.617 0.469", "H 1.548 0.125 3.875", "H 2.865 -0.824 3.131", "H 1.173 -1.355 2.948", "H -1.105 -0.600 1.390", "H -1.920 0.992 1.350", "H -1.079 0.455 2.840", "H -0.176 2.287 0.320", "H 0.385 2.124 -3.257", "H 0.554 0.977 -2.218", "H -3.204 3.376 -1.484", "H -2.864 1.852 -1.324", "H -3.288 -0.330 -1.767", "H -1.786 -0.026 -1.965", "H -1.398 2.948 -0.568", "H 0.084 2.649 -1.233"], "saddle 1": ["C 3.781 0.958 -0.015", "C 2.879 0.108 -0.535", "C 3.195 -1.305 -0.941", "C 1.484 0.600 -0.717", "O 1.060 1.679 -0.298", "O 0.722 -0.258 -1.374", "C -0.676 0.057 -1.590", "Si -1.791 -0.312 -0.081", "C -1.803 0.764 1.437", "C -3.286 -1.346 -0.468", "O -0.741 -1.636 0.615", "C -0.485 -2.915 -0.009", "O 1.120 -1.095 2.182", "O -3.024 1.531 -0.951", "O -1.099 3.477 -0.756", "O 1.456 1.569 2.497", "H 3.509 1.978 0.261", "H 4.817 0.646 0.138", "H 4.247 -1.539 -0.727", "H 3.012 -1.461 -2.016", "H 2.557 -2.023 -0.402", "H -0.757 1.088 -1.949", "H -0.980 -0.611 -2.409", "H -1.270 0.290 2.273", "H -1.348 1.744 1.244", "H -2.847 0.929 1.744", "H -4.144 -0.731 -0.767", "H -3.071 -2.059 -1.279", "H -3.569 -1.927 0.425", "H -1.427 -3.473 -0.067", "H -0.061 -2.769 -1.011", "H 0.230 -3.453 0.626", "H 1.960 -1.423 1.824", "H 1.250 -0.116 2.318", "H 0.051 -1.367 1.264", "H -2.417 2.314 -0.959", "H -3.327 1.427 -1.866", "H -0.324 2.887 -0.645", "H -0.910 3.993 -1.554", "H 0.699 1.944 2.972", "H 1.326 1.836 1.564"], "intermediate 1": ["C 3.741 1.046 0.108", "C 2.880 0.165 -0.429", "C 3.252 -1.242 -0.808", "C 1.480 0.616 -0.667", "O 1.019 1.698 -0.297", "O 0.761 -0.282 -1.320", "C -0.623 0.002 -1.636", "Si -1.862 -0.261 -0.199", "C -1.848 0.734 1.379", "C -3.354 -1.310 -0.582", "O -0.836 -1.666 0.550", "C -0.515 -2.908 -0.110", "O 1.018 -1.098 2.202", "O -2.876 1.355 -1.135", "O 1.275 1.598 2.532", "O -1.164 3.394 -0.891", "H 3.431 2.062 0.362", "H 4.779 0.766 0.300", "H 4.303 -1.441 -0.557", "H 3.111 -1.414 -1.887", "H 2.618 -1.975 -0.284", "H -0.683 1.002 -2.079", "H -0.872 -0.725 -2.422", "H -1.403 0.191 2.223", "H -1.306 1.681 1.249", "H -2.889 0.981 1.641", "H -4.278 -0.737 -0.406", "H -3.355 -1.628 -1.637", "H -3.387 -2.211 0.049", "H -0.158 -3.615 0.649", "H -1.429 -3.297 -0.575", "H 0.259 -2.745 -0.872", "H 1.872 -1.422 1.874", "H 1.142 -0.123 2.343", "H -0.080 -1.401 1.200", "H -3.744 1.564 -0.752", "H -2.335 2.196 -1.084", "H 1.232 1.856 1.589", "H 2.168 1.847 2.816", "H -0.987 3.885 -1.708", "H -0.355 2.862 -0.730"], "saddle 2": ["C 3.354 1.614 -1.826", "C 3.042 0.521 -1.110", "C 4.040 -0.270 -0.309", "C 1.622 0.070 -1.112", "O 0.686 0.705 -1.603", "O 1.451 -1.094 -0.507", "C 0.112 -1.637 -0.381", "Si -0.901 -0.850 1.035", "C -1.713 0.815 0.866", "C -1.669 -2.129 2.141", "O -2.693 -1.478 -0.622", "C -4.080 -1.381 -0.315", "O 0.689 3.144 -0.196", "O -1.875 0.148 -2.694", "O 0.466 -0.347 2.078", "O 1.657 1.753 1.843", "H 2.597 2.155 -2.397", "H 4.381 1.986 -1.856", "H 3.745 -0.316 0.752", "H 5.035 0.190 -0.377", "H 4.106 -1.309 -0.667", "H -0.381 -1.604 -1.358", "H 0.276 -2.693 -0.123", "H -1.715 1.162 -0.174", "H -1.201 1.565 1.486", "H -2.758 0.750 1.204", "H -2.199 -1.641 2.975", "H -2.378 -2.776 1.608", "H -0.877 -2.765 2.570", "H -4.694 -1.747 -1.156", "H -4.279 -2.008 0.565", "H -4.371 -0.343 -0.083", "H -2.495 -0.903 -1.400", "H -0.212 3.440 0.004", "H 0.580 2.423 -0.850", "H -2.354 0.990 -2.725", "H -0.991 0.374 -2.334", "H 1.033 0.635 1.946", "H 1.085 -1.029 2.389", "H 2.589 1.581 1.631", "H 1.292 2.298 1.079"], "the products' complex": ["C 0.592 -1.858 2.975", "C 1.313 -1.132 2.104", "C 2.270 -0.047 2.513", "C 1.151 -1.424 0.650", "O 0.354 -2.230 0.175", "O 1.975 -0.710 -0.106", "C 1.870 -0.785 -1.554", "Si 0.776 0.630 -2.194", "C 0.410 0.343 -3.991", "C 1.589 2.254 -1.816", "O -0.742 1.303 1.111", "C -0.965 2.724 1.266", "O -2.437 -0.124 2.272", "O -2.629 -1.067 -1.699", "O -0.643 0.624 -1.299", "O -2.296 -2.322 0.723", "H 0.672 -1.678 4.050", "H -0.089 -2.642 2.638", "H 2.000 0.915 2.049", "H 2.266 0.075 3.605", "H 3.297 -0.280 2.190", "H 2.899 -0.672 -1.926", "H 1.501 -1.776 -1.851", "H 1.348 0.291 -4.569", "H -0.201 1.163 -4.402", "H -0.135 -0.604 -4.136", "H 0.957 3.095 -2.143", "H 2.560 2.330 -2.332", "H 1.767 2.358 -0.734", "H -1.932 3.005 0.826", "H -0.145 3.242 0.756", "H -0.948 2.946 2.339", "H -3.326 0.259 2.212", "H -2.472 -0.974 1.755", "H -0.703 1.016 0.108", "H -2.615 -1.620 -0.881", "H -2.480 -1.687 -2.429", "H -1.471 0.717 1.600", "H -1.370 -0.040 -1.497", "H -1.319 -2.435 0.638", "H -2.649 -3.180 1.005"]}, "run_times": ["search by a learned potential (OrbMol-v2) plus a model of solvation (41 atoms): 1,138 s on 32 vCPUs (AMD EPYC).", "convergence of saddles, with the descents to their ends, by B3LYP-D4 in C-PCM water, in PySCF, 2 runs (41 atoms): 976 to 1,798 s each on 16 vCPUs (AMD EPYC, Intel Xeon).", "relaxation of the lowest candidates by B3LYP-D4 in C-PCM water, in PySCF, 3 runs (41 atoms): 822 to 1,169 s each on 16 vCPUs (AMD EPYC, Intel Xeon).", "vibrations by B3LYP-D4 in C-PCM water, in PySCF, 5 runs (41 atoms): 1,450 to 2,041 s each on 32 vCPUs (AMD EPYC, Intel Xeon).", "search by a learned potential (OrbMol-v2) plus a model of solvation, 3 runs (13 to 28 atoms): 109 to 695 s each on 16 vCPUs (AMD EPYC).", "relaxation of the lowest candidates by B3LYP-D4 in C-PCM water, in PySCF, 2 runs (25 to 28 atoms): 295 to 396 s each on 8 vCPUs (Intel Xeon).", "vibrations by B3LYP-D4 in C-PCM water, in PySCF, 2 runs (25 to 28 atoms): 526 to 702 s each on 16 vCPUs (AMD EPYC).", "relaxation of the lowest candidates by B3LYP-D4 in C-PCM water, in PySCF, 3 runs (3 to 13 atoms): 15 to 107 s each on 4 vCPUs (AMD EPYC).", "vibrations by B3LYP-D4 in C-PCM water, in PySCF, 3 runs (3 to 13 atoms): 7 to 149 s each on 4 vCPUs (AMD EPYC, Intel Xeon).", "search by a learned potential (OrbMol-v2) plus a model of solvation, 2 runs (3 to 6 atoms): 10 to 13 s each on 4 vCPUs (AMD EPYC).", "def2-TZVPD single points in PySCF, in four functionals in SMD water, and in ωB97M-V also in C-PCM and a vacuum, 5 runs (41 atoms): 1,255 to 1,969 s each on 8 vCPUs (AMD EPYC, Intel Xeon).", "def2-TZVPD single points in PySCF, in four functionals in SMD water, and in ωB97M-V also in C-PCM and a vacuum, 5 runs (3 to 28 atoms): 18 to 953 s each on 4 vCPUs (AMD EPYC, Intel Xeon)."]}